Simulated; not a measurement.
{"formula": "CaAuF6", "space_group": "P-1", "property": "refractive index and optical absorption", "method": {"name": "r²SCAN by independent particles, moved to HSE06's gap, without excitons, local fields, phonons or spin–orbit coupling", "program": "dft", "known_error": "We have no test on magnets, and in our tests on 54 other crystals with direct gaps over 1.2 eV, it missed the refractive index measured below the gap by 3% on average."}, "notes": ["Spin–orbit coupling, which is left out, narrows the band gap by an estimated 0.06 eV, and may move the onsets by as much.", "The onsets share the error of HSE06's gap. We have no test on such magnets, and in our tests on 44 magnetic insulators of 3d metals HSE06 missed the measured gap by 0.7 eV on average.", "The remaining notes are on the crystal's structure and ground state.", "r²SCAN can choose the wrong magnetic order, or give one to a crystal that really has none."], "caution": "Some of these results are doubtful; see the notes after them.", "values": {"refractive_index_at_long_wavelengths": 1.89, "electronic_permittivity": 3.57, "refractive_index_at_589_nm": 2.24, "refractive_index_at_589_nm_by_polarisation": {"nearly perpendicular to the bc plane": 1.72, "at 35° from b": 1.74, "at 50° from c": 3.01}, "birefringence_at_long_wavelengths": 0.564, "birefringence_at_589_nm": 1.295, "abbe_number": null, "onset_of_direct_absorption_at_1_per_μm_eV": 2.52, "onset_above_band_gap_eV": 0.0, "onset_of_direct_absorption_at_10_per_μm_eV": 2.52, "direct_absorption_at_589_nm_per_μm": 0, "efficiency_of_an_ideal_solar_cell_0.5_μm_thick_by_direct_absorption_percent": 7.4}, "structure": {"cell": {"a": 4.227, "b": 5.304, "c": 5.658, "alpha": 74.63, "beta": 67.7, "gamma": 78.63}, "sites": [["Ca", "1a", 0, 0, 0], ["Au", "1h", 0.5, 0.5, 0.5], ["F", "2i", 0.1829, 0.2537, 0.5595], ["F", "2i", 0.1651, 0.6805, 0.7621], ["F", "2i", 0.4662, 0.7904, 0.1515]], "relaxed_in": "r²SCAN", "starting_structure": "a calculated one from the Alexandria database"}, "ground_state": {"method": "r²SCAN", "program": "dft", "energy_above_hull_meV_per_atom": 67, "magnetic_order": "antiferromagnetic"}, "notes_on_the_results": {"notes": ["Every transition is moved up by 1.33 eV, which makes the least direct gap 2.52 eV, as in HSE06. That is also its band gap.", "The transition across r²SCAN's least direct gap is weak: its Kane energy 2|p|²/m is 0.52 eV, as a mean over polarisations. No transition at that point up to 3.0 eV higher has a mean Kane energy of 1 eV. But absorption is strong just above that gap, so the transition across the least direct gap doesn't describe the edge.", "Some polarisation reaches 1 per μm at 2.52 eV, and each has done so by 3.86 eV. But they don't all reach it at once until 4.29 eV.", "Up to 10 eV, the mean ε₂, smoothed by 0.1 eV, has peaks of 4.5 at 4.4 eV, 1.5 at 5.3 eV, 1.7 at 6.2 eV and 5.9 at 7.5 eV.", "The mean index rises by 1.9508 from 656 to 486 nm, for an Abbe number of 0.6, which doesn't count, since the crystal absorbs at or near those wavelengths.", "Sunlight (AM1.5G) offers 6.0 mA/cm² above the band gap of 2.52 eV, of which a film 500 nm thick on a mirror, with no reflection at its front, absorbs 3.7. With only the radiative loss of a perfect absorber with that gap, a film's efficiency would be 7.4%. That is as uncertain as the absorption near the edge.", "The shift exceeds the gap that it corrects, so the strength of the absorption near the edge is uncertain. Where that absorption is strong, the index is uncertain too, even at long wavelengths. In a magnet one shift for all transitions is crude, and those within an ion's own shell, which colour many such crystals, are missing. If p, d or f levels of Au form a band edge, spin–orbit coupling mixes them, which can brighten a weak or forbidden transition, though not one that parity forbids, and can shrink the spread between polarisations.", "The remaining notes are on the crystal's structure and ground state.", "Without a U, the gap in r²SCAN of a compound with moments on an open d shell can be several times too narrow."]}, "run_times": {"this_property": ["HSE06 single point with band energies (16 atoms, 32 k-points, bands at 11 k-points, spin-polarised): 38 s on 16 vCPUs (AMD EPYC).", "r²SCAN single point with independent-particle optics (16 atoms, 180 k-points, 45-point k-mesh for the optics, 130 bands, k·p interpolation between the k-points, spin-polarised): 42 s on 16 vCPUs (AMD EPYC).", "r²SCAN single point with independent-particle optics (16 atoms, 180 k-points, 1 k-point for the optics, 31 empty bands, spin-polarised): 31 s on 16 vCPUs (Intel Xeon).", "Together these used 30 vCPU-minutes."]}}